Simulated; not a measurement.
{"formula": "ZnTi(BO3)2", "space_group": "P2_1/c", "property": "point defect", "of": {"defect": "N on O's site", "site": ["O", "4e", 0.4766, 0.5385, 0.7628]}, "method": {"name": "r²SCAN supercell at one k-point, searched from several starting structures in PBEsol, corrected for its size, and set against HSE06's band edges", "program": "VASP 6.6.1, with our DFT code for the band edges and the permittivity, and pydefect 0.10.1 for the correction", "known_error": "Twenty-four acceptors' levels were 0.26 eV from measured ones on average, and mostly too deep; formation energies were 0.5 eV off for Schottky and Frenkel pairs, nearly all in halides, and a like calculation of neutral oxygen vacancies was 0.8 eV off."}, "notes": ["Each charge's spin was chosen at a k-point that splits degenerate levels, and in PBEsol unless another came close there, so a higher one may be the true one. Only the nearest neighbours are listed, so longer bonds may be left out. In such a compound of Ti, HSE06's gap may be too wide as well as too narrow, and the levels' depths err with it. The edges' error also passes into the formation energies of charged states, and of those with a shallow or localised carrier.", "The remaining notes are on the crystal's structure and ground state.", "In a wide-gap oxide of Ti, V, Nb, Ta, Mo or W, the gap in r²SCAN is typically 0 to 15% below the measured edge of absorption, by our tests."], "caution": "Some of these results are doubtful; see the notes after them.", "values": {"host_band_gap_eV": 4.38, "stable_charges": [1, 0, -1], "transition_levels": [{"charges": "+1/0", "above_valence_band_eV": 1.29, "below_conduction_band_eV": 3.1}, {"charges": "0/-1", "above_valence_band_eV": 2.06, "below_conduction_band_eV": 2.32}], "formation_energy_with_fermi_level_at_valence_band_top_eV": {"+1": 1.51, "0": 2.8, "-1": 4.86}, "formation_energy_with_fermi_level_in_mid_gap_eV": 2.67, "growth_for_these_energies": {"favours_the_defect": "most", "chemical_potentials_from_elements_at_0_K_eV": {"N": -1.03, "O": -3.12}, "in_equilibrium_with": ["the phases into which the crystal would decompose, in its place", "N₂ gas at 1000 K and 1 bar", "solid Zn₄B₆O₁₃ from the Materials Project", "solid ZnB₄O₇ from the Materials Project", "solid BN from the Materials Project"]}, "unpaired_electrons": {"+1": 2, "0": 1, "-1": 0}, "capture_of_a_carrier": {"charge_before": 0, "captures": "electron", "zero_phonon_line_eV": 2.32, "relaxation_energy_eV": 1.08, "mean_phonon_energy_meV": 94, "huang_rhys_factor": null, "classical_barrier_to_nonradiative_capture_eV": 0.36, "emission_peak_if_radiative_eV": 1.25, "emission_width_at_300_K_eV": 0.77}}, "structure": {"cell": {"a": 4.433, "b": 5.65, "c": 8.614, "beta": 119.54}, "sites": [["Zn", "2a", 0, 0, 0], ["Ti", "2d", 0.5, 0, 0.5], ["B", "4e", 0.2483, 0.1294, 0.7472], ["O", "4e", 0.0642, 0.6735, 0.904], ["O", "4e", 0.2742, 0.1959, 0.9081], ["O", "4e", 0.4766, 0.5385, 0.7628]], "relaxed_in": "r²SCAN", "starting_structure": "a calculated one from the Open Quantum Materials Database"}, "ground_state": {"method": "r²SCAN", "program": "our DFT code", "energy_above_hull_meV_per_atom": 72, "magnetic_order": "none"}, "notes_on_the_results": {"notes": ["Charges from +1 to −1 were calculated, in a supercell of 120 atoms whose images lie 10.5 Å apart. There, at one mean-value k-point, away from Γ, VASP relaxed 14 defect structures with PBEsol, and then, with r²SCAN, the best at each charge that the defect held. A relaxation stops, often at its first step in the second functional, once it is predicted to gain under 4 meV more in the first or 8 meV in the second, and that gain is counted. One that runs out of steps may have up to 50 meV left. The size correction (after Kumagai and Oba) uses a static permittivity of 17 to 26 by axis. Of three sites it is on the one that is lowest at a charge of −1, by 0.01 and 0.14 eV in PBEsol. Its other charges were started only there, and on another site its levels may differ.", "Aligned by the mean electrostatic potential, HSE06's valence-band top lies 0.83 eV below r²SCAN's, and its conduction-band bottom 0.56 eV above r²SCAN's, whose gap is 2.99 eV with the supercell's settings. Unless it is said below, a deep level stays put while those edges move, so its depth changes by that edge's shift.", "At a charge of −1, it has 2 B at 1.44 to 1.63 Å and 1 Ti at 2.00 Å, where O had 1 B at 1.36 Å and 1 Ti at 2.01 Å, and lies 0.4 Å off the site. At a charge of 0, with one unpaired electron and 72% of the atoms' spin on one N, it has 1 B at 1.47 Å, 1 Ti at 2.06 Å and 1 Zn at 2.09 Å, where O had 1 B at 1.36 Å, 1 Ti at 2.01 Å and 1 Zn at 2.22 Å. At a charge of +1, with two unpaired electrons and 68% of the atoms' spin on one N, it has 1 B at 1.48 Å and 1 Ti at 2.19 Å, where O had 1 B at 1.36 Å and 1 Ti at 2.01 Å.", "These energies put the crystal 72 meV per atom above its competing phases of other formulas, so it is taken as level with them, which narrows the chemical potentials' range or fixes them.", "At a charge of 0 the defect can capture an electron from the conduction-band bottom, which frees 2.32 eV. The atoms then move, by 3.4 amu^½ Å in mass-weighted distance, and give 1.08 eV to phonons, so the emission peaks at 1.25 eV. Of that relaxation, 0.34 eV is the correction for the cell's size, mostly for the ions' polarisation beyond it. The motion and its forces are only those within the cell. By the forces that set off that motion, the phonons' mean energy is 94 meV, and so the Huang–Rhys factor is 11. That makes the band 0.75 eV wide at half its height in the cold, and 0.77 eV at 300 K. The two states' parabolas cross 0.36 eV up, which is the classical barrier to capture without light. Any error in HSE06's gap passes into these energies. Stiff modes rule the phonons' mean energy, and far softer ones the atoms' motion, so that Huang–Rhys factor can't be trusted. The electron is taken from its band's edge, though by this method it first traps itself in this crystal, by 0.74 eV, which would lower the zero-phonon line by as much. In our tests in GaN, this method's emission peaks were 0.15 to 0.9 eV too low.", "N₂ and O₂ are taken as no richer than at 1000 K and 1 bar, and all else is at 0 K. No growth is in equilibrium with so unstable a crystal. Its own atoms' chemical potentials are on average 0.07 eV higher than those that are used, and one element's may be many times that, which would shift the formation energies, but not the levels."]}, "run_times": {"this_property": ["Our DFT code, r²SCAN single point (20 atoms, 48 k-points): 5 s on 4 vCPUs (AMD EPYC).", "Our DFT code, HSE06 single point with band energies (20 atoms, 36 k-points, bands at 5 k-points): 2.6 min on 16 vCPUs (Intel Xeon).", "Our DFT code, r²SCAN single point with band energies (20 atoms, 96 k-points, bands at 4 k-points): 15 s on 4 vCPUs (Intel Xeon).", "Our DFT code, r²SCAN DFPT Γ-point phonons, permittivity and Born charges with their ground state (20 atoms, 48 k-points, further k-points of its own for the field's response): 46 s on 16 vCPUs (Intel Xeon).", "pydefect, finite-size charge corrections, 14 runs: 2 to 3 s each on 4 vCPUs (AMD EPYC), summing to 31 s.", "Its runs, timed or not, include those on the perfect crystal, and any on an element, but not those behind its hull of competing phases."]}}